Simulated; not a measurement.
{"step": "CH3I* → CH3* + I*", "face": "IrAl(110)", "about": "Part of a network of reactions for the thermal atomic layer deposition of IrAl on itself. The slab was cut from the crystal at rev-vdW-DF2's lattice (a = 3.006 Å), and is 6.5 Å thick, with its lowest 50% of atoms held and Al and Ir outermost. In rev-vdW-DF2 it had the lowest surface energy, by only 1 to 3%, of 8 endings of 5 low-index faces that aren't polar, each in its smallest cell, at chemical potentials midway between those of the film's equilibria with its two neighbouring solids. In rev-vdW-DF2's tests of this slab with Cl, CO and an adatom, a finer k-mesh than the energies' moved an energy of adsorption by up to 0.04 eV (2.2%), a wider cell (where the site was the same) by 0.02 eV (1.0%), and more held layers by 0.08 eV (4.1%), where the percentages are of those energies' mean size.", "method": "Plane-wave PAW DFT in our DFT code. rev-vdW-DF2 made the structures and vibrations, from starts that learned potentials proposed, and r²SCAN+rVV10, optB88-vdW and RPBE are single points on those structures. optB88-vdW is close kin to rev-vdW-DF2, so their agreement shows little, and RPBE has no dispersion, so it binds large fragments too weakly. A star marks what is adsorbed. Each fragment is alone in its cell on a clean face, where a film that grows is crowded and rough. Energies are electronic, with no zero-point energy unless they say so. The slab is Al32Ir32, with its lowest 32 atoms held, in a cell of 1.02 nm² by 25 Å, with a dipole correction. Its k-mesh is 2×2 shifted for structures and 3×3 for energies, which are extrapolated from a Gaussian smearing of 0.2 eV. Each energy had a search for lower electronic states. rev-vdW-DF2's also tested for a magnet, and the other methods have spin only where it found one. Wavenumbers are with the slab held still, so by the reduced mass the stretch of a bond to one of its atoms is too low, by up to about half where that atom is much the lighter. Reactants and products are each at their lowest found, and apart, from runs that aren't among those timed here. Free molecules and solids were relaxed in rev-vdW-DF2 too, in cells and meshes of their own, and each method has one cutoff for them and the slab. Atoms count as bonded within 1.22 times the sum of their covalent radii plus 0.1 Å, and hollows of different stacking aren't told apart.", "search": "The learned potential PET-MAD began 18 scans and 40 guesses with the bonds half made, and refined the lowest, which it also tried at 24 other places. Another learned potential climbed from 32 copies of the lowest tops. DFT tried 4 of the lowest paths, and a lower one may exist. Moves between sites and conformers are taken to be faster than the step. One calculator jumped between all these structures, which is the likely cause of any warning on its trajectory's energy.", "known_errors": ["Against 15 barriers of small molecules on Ru, Rh, Ir and NiAl, derived from measurements (three are those of functionals that match molecular beams, one of them RPBE), the mean absolute error was 0.41 eV (46% of the mean size) in rev-vdW-DF2, 0.50 (55%) in r²SCAN+rVV10, 0.35 (39%) in optB88-vdW and 0.16 (18%) in RPBE. On average rev-vdW-DF2 put the 7 from the gas 0.56 eV (77%) too low, the 5 splittings on the surface 0.29 eV (31%) too low and the 3 recombinations 0.28 eV (22%) too high. In rev-vdW-DF2, 29 differences between them of over 0.2 eV (0.87 on average) were 58% off, and 86% had the right sign. So rev-vdW-DF2 missed our pass mark (0.2 eV and 25%, with differences under 50% off and 85% right in sign). RPBE met it. Trends between faces are barely tested. No measured case had a halogen, a precursor or a large ligand, or was on Mo or a silicide.", "A random 162 steps were searched again on PET-MAD alone, about three times as hard and from another seed. In rev-vdW-DF2 its top was over 0.1 eV lower (about 14% of a typical barrier) in 24, and that much higher in 11. Only 10 of the lower ones were converged saddles that lead to the products, and those were at most 0.5 eV lower.", "As a test of the program alone, VASP made r²SCAN+rVV10 single points on the same structures for 1099 steps of smaller fragments without spin. Its barriers differed from our DFT code's by a mean 0.004 eV (0.6% of their mean size), and by at most 0.03."], "outcome": "The top is a saddle that was converged on DFT's forces, with a negative curvature along its mode. DFT relaxations from its two sides gave the structures before and after it. Those could stop at 0.05 eV/Å, so either may be a shelf and no true minimum.", "top_above_the_reactants_eV": {"rev-vdW-DF2": 0.84, "r²SCAN+rVV10": 0.95, "optB88-vdW": 0.83, "RPBE": 0.97, "range": "0.14 eV, 16% of their mean size (0.12 eV without RPBE)"}, "top_above_the_free_molecule_eV": {"rev-vdW-DF2": -0.08, "r²SCAN+rVV10": -0.14, "optB88-vdW": -0.06, "RPBE": 0.71, "range": "0.85 eV, 343% of their mean size (0.08 eV without RPBE)", "signs": "differ, but only by RPBE's"}, "reaction_energy_eV": {"rev-vdW-DF2": -1.13, "r²SCAN+rVV10": -1.22, "optB88-vdW": -1.08, "RPBE": -0.98, "range": "0.24 eV, 22% of their mean size (0.14 eV without RPBE)", "signs": "agree"}, "rates": {"about": "By transition-state theory, at kT/h over the highest in free energy of the top and the two sides, with no tunnelling, diffusion or count of equivalent paths. Where two fragments meet, a constant is per site, and is to be multiplied by both coverages. The adsorbate's atoms vibrate harmonically on a rigid slab, with imaginary modes and those under 50 cm⁻¹ raised to that, which understates the entropy of what is loosely bound.", "°C": [200, 300, 400], "forward": {"rev-vdW-DF2_zero_point_change_to_the_top_eV": -0.08, "rev-vdW-DF2_prefactor_over_the_top_at_300_°C_per_s": "3.7e+12", "log10_rate_constant_per_s": {"rev-vdW-DF2": [4.4, 5.9, 7.0], "r²SCAN+rVV10": [3.3, 5.0, 6.2], "optB88-vdW": [4.5, 6.0, 7.0], "RPBE": [3.0, 4.8, 6.0], "range": [1.5, 1.2, 1.0], "range_without_RPBE": [1.2, 1.0, 0.8]}}, "backward": {"rev-vdW-DF2_zero_point_change_to_the_top_eV": -0.06, "rev-vdW-DF2_prefactor_over_the_top_at_300_°C_per_s": "3.2e+12", "log10_rate_constant_per_s": {"rev-vdW-DF2": [-7.9, -4.3, -1.7], "r²SCAN+rVV10": [-10.0, -6.0, -3.2], "optB88-vdW": [-7.3, -3.8, -1.4], "RPBE": [-7.7, -4.1, -1.6], "range": [2.7, 2.2, 1.8], "range_without_RPBE": [2.7, 2.2, 1.8]}}, "from_the_gas": {"about": "Of an ideal gas that is trapped at every collision, and then either leaves or takes this step, on 15 sites a nm².", "collisions_per_site_and_s_at_10_Pa": [6800.0, 6200.0, 5700.0], "log10_chance_per_collision": {"rev-vdW-DF2": [-1.8, -1.8, -1.8], "r²SCAN+rVV10": [-1.2, -1.3, -1.3], "optB88-vdW": [-1.9, -1.9, -1.9], "RPBE": [-10.1, -8.7, -7.7], "range": [8.9, 7.4, 6.4], "range_without_RPBE": [0.7, 0.6, 0.6]}}}, "in_rev-vdW-DF2": {"apart": {"CH3I*": "I to 1 Ir", "CH3*": "C to 1 Ir", "I*": "I to 1 Al and 2 Ir"}, "along_the_path": {"before": {"eV_against_the_top_on_the_structures_mesh": -0.8, "parting_C1–I5_Å": 2.18, "bonded": "I to 1 Ir"}, "top": {"eV_against_the_top_on_the_structures_mesh": 0.0, "parting_C1–I5_Å": 2.89, "bonded": "I to 1 Al and 2 Ir"}, "after": {"eV_against_the_top_on_the_structures_mesh": -2.04, "parting_C1–I5_Å": 4.58, "bonded": "C to 1 Ir; I to 1 Al and 2 Ir"}}, "at_the_top": {"bonds_to_the_slab_Å": {"I5–Ir(s)": [2.73, 3.13], "I5–Al(s)": [3.04]}, "own_bonds_Å": {"C1–H2": 1.09, "C1–H3": 1.09, "C1–H4": 1.08}, "bader_charge_e": -0.15, "bader_charges_e": {"C1": -0.15, "H2": 0.05, "H3": 0.02, "H4": 0.06, "I5": -0.13}, "work_function_eV": {"clean": 5.22, "with_it": 4.81}, "d_band_centre_of_the_bonded_atoms_when_clean_eV": -1.69, "largest_move_of_a_slab_atom_Å": 0.11, "wavenumbers_cm-1": "304i 31 33 70 117 180 233 471 558 725 1318 1368 2991 3161 3215", "structure_Å": "C1 0.00 0.00 2.85; H2 -0.37 -0.35 3.82; H3 0.91 -0.46 2.47; H4 -0.66 0.53 2.18; I5 1.47 2.42 2.28; Al(s) 3.26 1.67 -0.06; Ir(s) 0.58 1.76 -0.22; Ir(s) 2.31 4.15 -0.20"}}, "notes": ["No barrier was sought between the gas and its adsorbed state."], "run_times": ["a search for a fragment's poses with the learned potential PET-MAD (69 atoms): 124 s on 16 vCPUs (Intel Xeon).", "a search for a step's saddles with the learned potential PET-MAD (69 atoms): 1,308 s on 16 vCPUs (AMD EPYC).", "rev-vdW-DF2 search for a saddle and its ends in our DFT code, with the learned potential PET-MAD choosing the steps, 2 runs (69 atoms): 432 to 504 s each on 16 vCPUs (AMD EPYC).", "rev-vdW-DF2 relaxation of a slab in our DFT code (64 atoms): 18 s on 16 vCPUs (AMD EPYC).", "rev-vdW-DF2 single point on a slab in our DFT code, with a search for lower electronic states, 3 runs (64 to 69 atoms): 13 to 393 s each on 16 vCPUs (AMD EPYC).", "r²SCAN+rVV10 single point on a slab in our DFT code, with a search for lower electronic states, 2 runs (64 to 69 atoms): 79 to 135 s each on 16 vCPUs (AMD EPYC).", "optB88-vdW single point on a slab in our DFT code, with a search for lower electronic states, 2 runs (64 to 69 atoms): 30 to 114 s each on 16 vCPUs (AMD EPYC, Intel Xeon).", "RPBE single point on a slab in our DFT code, with a search for lower electronic states, 2 runs (64 to 69 atoms): 19 to 40 s each on 16 vCPUs (AMD EPYC, Intel Xeon).", "searches for saddles and their ends with a learned potential, and not DFT (69 atoms): 36 s on one shared H100.", "rev-vdW-DF2 force constants of an adsorbate by finite differences in our DFT code (69 atoms): 965 s on 16 vCPUs (Intel Xeon)."]}